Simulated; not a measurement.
{"formula": "ZnMoO4", "space_group": "P-1", "property": "relaxed structure and ground state", "method": {"name": "r²SCAN", "program": "dft", "in_general": "The crystal is relaxed with density functional theory in a plane-wave PAW code, using r²SCAN, a meta-GGA functional, with spin. DFT starts from a learned potential's guess (PET-MAD or PET-OMat) where that lies near the starting structure, and from the starting structure too where the guess goes far. A few collinear magnetic orders are tried wherever a moment survives, and the relaxation keeps the starting symmetry unless such an order lowers it. All this is at 0 K, for perfectly ordered crystals, without zero-point energy, spin–orbit coupling, a Hubbard U or long-range dispersion forces."}, "structure": {"cell": {"a": 6.955, "b": 8.341, "c": 9.695, "alpha": 96.59, "beta": 107.03, "gamma": 101.72}, "sites": [["Zn", "2i", 0.0321, 0.1144, 0.2875], ["Zn", "2i", 0.2537, 0.6951, 0.91], ["Zn", "2i", 0.4661, 0.3054, 0.512], ["Mo", "2i", 0.0224, 0.2962, 0.625], ["Mo", "2i", 0.3003, 0.3969, 0.1602], ["Mo", "2i", 0.4944, 0.0111, 0.2434], ["O", "2i", 0.0221, 0.123, 0.7143], ["O", "2i", 0.0486, 0.268, 0.143], ["O", "2i", 0.1424, 0.272, 0.4837], ["O", "2i", 0.1519, 0.4805, 0.753], ["O", "2i", 0.235, 0.7011, 0.4613], ["O", "2i", 0.2545, 0.5618, 0.0725], ["O", "2i", 0.2642, 0.8668, 0.7625], ["O", "2i", 0.3398, 0.9048, 0.07], ["O", "2i", 0.3506, 0.1374, 0.3179], ["O", "2i", 0.441, 0.2892, 0.0768], ["O", "2i", 0.4466, 0.4776, 0.3501], ["O", "2i", 0.4498, 0.1345, 0.6462]], "relaxed_in": "r²SCAN", "starting_structure": "a measured one from the Crystallography Open Database", "before_relaxation": {"space_group": "P-1", "cell": {"a": 6.965, "b": 8.373, "c": 9.625, "alpha": 96.3, "beta": 106.72, "gamma": 103.28}, "sites": [["Zn", "2i", 0.0323, 0.113, 0.2862], ["Zn", "2i", 0.2508, 0.6946, 0.9094], ["Zn", "2i", 0.4647, 0.3057, 0.5114], ["Mo", "2i", 0.0208, 0.2957, 0.6251], ["Mo", "2i", 0.3001, 0.3964, 0.1591], ["Mo", "2i", 0.4952, 0.0115, 0.2441], ["O", "2i", 0.0212, 0.1272, 0.7172], ["O", "2i", 0.0493, 0.2668, 0.1416], ["O", "2i", 0.1441, 0.2685, 0.4857], ["O", "2i", 0.1484, 0.4838, 0.7513], ["O", "2i", 0.2336, 0.6991, 0.4607], ["O", "2i", 0.2532, 0.5624, 0.0738], ["O", "2i", 0.2637, 0.867, 0.7635], ["O", "2i", 0.3414, 0.906, 0.0712], ["O", "2i", 0.3506, 0.1395, 0.317], ["O", "2i", 0.4404, 0.29, 0.0732], ["O", "2i", 0.442, 0.479, 0.3491], ["O", "2i", 0.4504, 0.13, 0.6447]]}}, "values": {"volume_Å3_per_atom": 14.37, "density_g_per_cm3": 4.34, "formation_energy_eV_per_atom": -1.981, "cohesive_energy_eV_per_atom": 5.06, "band_gap_eV": 3.9, "least_direct_gap_eV": 3.97, "magnetic_order": "none"}, "measured": ["Measured at an unlisted temperature: a = 6.965 Å, b = 8.373 Å, c = 9.625 Å, α = 96.30°, β = 106.72° and γ = 103.28° (Abrahams, Journal of Chemical Physics 46, 2052, 1967; COD 1528282). The relaxed volume is 0.7% larger. In the measured cell, the relaxed fractional coordinates put every atom within 0.05 Å of its measured place."], "notes_on_the_results": {"notes": ["Relaxed ZnMoO₄: space group P-1, 36 atoms in the primitive cell, 14.37 Å³ per atom, 4.34 g/cm³", "Neighbours: Zn1 has 5 O (1 at 1.94, 3 at 2.02 and 1 at 2.11 Å) [distorted ZnO₅ trigonal bipyramid]. Zn2 and Zn3 have 6 O at 1.99 to 2.24 Å [ZnO₆ octahedron, uneven bonds, angles 79 to 103°]. Mo1, Mo2 and Mo3 have 4 O at 1.73 to 1.82 Å [MoO₄ tetrahedron]. O1, O4, O5, O6, O8, O10 and O12 have 1 Mo at 1.73 to 1.77 Å and 1 Zn at 1.94 to 2.07 Å (Mo–O–Zn 138 to 170°). O2, O3, O7 and O9 have 1 Mo at 1.80 to 1.82 Å and 2 Zn at 2.02 to 2.14 Å. O11 has 1 Mo at 1.79 Å and 2 Zn at 1.99 and 2.24 Å. The shortest Zn–Zn distance is 3.13 Å, Zn–Mo 3.28 Å and Mo–Mo 3.81 Å.", "Formation energy: −1.981 eV per atom, from hcp Zn (space group P6_3/mmc), bcc Mo (space group Im-3m) and O₂ molecules.", "Magnetism: no moments survive from a start with parallel spins.", "Band gap (r²SCAN): 3.90 eV, indirect, from a point near k = (−0.33, 0.47, 0.25) to the zone-boundary point k = (0, 0, 0.5). The least direct gap is 3.97 eV, at a point near k = (−0.08, 0.21, 0.34). Here k is in the reciprocal axes of the conventional cell."]}, "run_times": {"this_calculation": ["The learned potential PET-MAD, first guess at the structure, which DFT may not use (36 atoms): 12 s on 4 vCPUs (AMD EPYC).", "r²SCAN single point, 2 runs (36 atoms): 21 s (90 k-points) and 59 s (24 k-points, spin-polarised) on 16 vCPUs.", "r²SCAN relaxation (36 atoms, 24 k-points, 5 steps): 11 s on 16 vCPUs (AMD EPYC).", "r²SCAN single point with band energies, 3 runs (36 atoms, 24 k-points): from 11 s (bands at 15 k-points) to 40 s (bands at 94 k-points) on 16 vCPUs, summing to 67 s.", "Together these used 43 vCPU-minutes."]}}